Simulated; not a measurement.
{"formula": "Ba5Ta2O9(O2)", "space_group": "C2/c", "property": "dielectric response", "method": {"name": "r²SCAN perturbation theory, at 0 K", "program": "dft"}, "notes": ["The indices and the reflectance, at normal incidence, hold well below the gap and above the vibrations, and the polarisability is by Clausius and Mossotti's relation. A single permittivity is a mean over directions, and the single index and the reflectance follow from the mean electronic permittivity. The principal indices are listed lowest first, and the birefringence is their spread.", "Tensors have x along a and y in the plane of a and b, and a Born tensor is that of the atom at its site's listed position, with a row for each direction of the field. An element's sites are numbered in the structure's order.", "The listed frequencies are harmonic, at Γ and transverse, with each degenerate set given once, and a negative one is imaginary. Stability away from Γ wasn't calculated.", "The values leave out spin–orbit coupling.", "The remaining notes are on the crystal's structure and ground state.", "In a wide-gap oxide of Ti, V, Nb, Ta, Mo or W, the gap in r²SCAN is typically 0 to 15% below the measured edge of absorption, by our tests."], "caution": "Some of these results are doubtful; see the notes after them.", "structure": {"cell": {"a": 6.081, "b": 10.473, "c": 18.379, "beta": 91.6}, "sites": [["Ba", "4e", 0, 0.1628, 0.25], ["Ba", "8f", 0.0013, 0.4992, 0.3615], ["Ba", "8f", 0.0102, 0.1641, 0.4771], ["Ta", "8f", 0.0086, 0.1674, 0.6702], ["O", "4e", 0, 0.6859, 0.25], ["O", "8f", 0.0271, 0.0067, 0.6234], ["O", "8f", 0.1055, 0.4635, 0.5008], ["O", "8f", 0.2069, 0.2438, 0.8925], ["O", "8f", 0.2187, 0.0972, 0.757], ["O", "8f", 0.2403, 0.256, 0.3722]], "relaxed_in": "r²SCAN", "starting_structure": "a guess, made by putting other elements into another crystal's structure, and relaxing or resizing it with learned potentials"}, "values": {"static_permittivity": null, "electronic_permittivity": 3.9, "ionic_permittivity": null, "refractive_index": 1.98, "principal_refractive_indices": [1.957, 1.972, 1.997], "birefringence": 0.039, "reflectance_below_the_gap": 0.107, "electronic_polarisability_Å3_per_formula_unit": 34.3, "static_permittivity_tensor": null, "electronic_permittivity_tensor": [[3.9, 0, 0.03], [0, 3.83, 0], [0.03, 0, 3.98]], "born_charges_e": [{"site": "Ba1", "mean": 2.71, "tensor": [[2.88, 0, 0.29], [0, 2.99, 0], [0.14, 0, 2.25]]}, {"site": "Ba2", "mean": 2.77, "tensor": [[2.73, -0.06, 0.09], [-0.07, 2.64, 0.02], [0.02, 0.03, 2.95]]}, {"site": "Ba3", "mean": 3.08, "tensor": [[2.91, -0.18, 0.02], [-0.19, 2.72, 0.03], [0.09, 0, 3.61]]}, {"site": "Ta", "mean": 5.29, "tensor": [[5.06, 0.03, -0.12], [0.03, 5.09, -0.06], [-0.09, -0.05, 5.72]]}, {"site": "O1", "mean": -2.48, "tensor": [[-1.66, 0, 0.13], [0, -2.95, 0], [0.1, 0, -2.84]]}, {"site": "O2", "mean": -2.42, "tensor": [[-1.6, 0.08, 0.06], [0.12, -3.33, -1.0], [0.05, -1.04, -2.34]]}, {"site": "O3", "mean": -1.44, "tensor": [[-1.34, 0.16, 0.01], [0.16, -1.2, 0], [-0.01, 0.02, -1.8]]}, {"site": "O4", "mean": -2.43, "tensor": [[-2.71, -0.75, -1.06], [-0.76, -1.95, -0.64], [-1.01, -0.61, -2.65]]}, {"site": "O5", "mean": -2.5, "tensor": [[-2.66, 0.54, 0.02], [0.55, -1.97, 0.07], [0.02, 0.05, -2.88]]}, {"site": "O6", "mean": -2.45, "tensor": [[-3.0, -0.73, 0.77], [-0.78, -2.03, 0.41], [0.81, 0.44, -2.32]]}], "infrared_active_frequencies_cm-1": [-7, 32, 33, 41, 42, 67, 79, 87, 89, 90, 92, 96, 101, 103, 105, 111, 112, 114, 127, 128, 148, 157, 157, 166, 167, 179, 189, 195, 236, 277, 295, 300, 302, 305, 322, 324, 338, 338, 396, 428, 438, 452, 453, 517, 576, 616, 618, 631, 631, 773, 810], "permittivity_that_each_adds": null, "other_optical_frequencies_cm-1": [33, 38, 41, 54, 68, 68, 80, 83, 85, 88, 95, 100, 106, 108, 113, 114, 116, 122, 122, 128, 135, 137, 151, 154, 160, 164, 169, 170, 175, 227, 293, 298, 300, 301, 320, 320, 329, 336, 370, 380, 428, 438, 452, 453, 576, 593, 616, 620, 630, 632, 795, 806, 856, 856], "highest_polar_longitudinal_frequency_cm-1": 810}, "ground_state": {"method": "r²SCAN", "program": "dft", "energy_above_hull_meV_per_atom": 0, "magnetic_order": "none"}, "notes_on_the_results": {"notes": ["The static permittivity is too unsure to count as a result. A polar vibration, at 7i cm⁻¹, is too near zero to tell whether the crystal would distort, since for such a vibration a real frequency under 28 cm⁻¹ can't be told from an imaginary one. From the electrons and the real vibrations alone, the static permittivity would be 59.5 along b, and from 17.1 to 26.4 in the plane of a and c, with a mean of 34.3. That leaves out a polar vibration that came out imaginary or at zero, so a real crystal's value may be far higher for a field along that vibration's dipole.", "The lowest optical vibration's kinetic energy is 73% O and 26% Ba, and the highest one's 100% O.", "By site, the lowest vibration's kinetic energy is 49% O3, 24% Ba3 and 10% O6.", "The structure's symmetry forbids piezoelectricity."], "on_the_method": {"known_error": "In our tests against measurements, in r²SCAN, electronic permittivities under 5, in transition metals' compounds, were typically 10% off (4 crystals)."}}, "run_times": {"this_property": ["r²SCAN DFPT Γ-point phonons, permittivity and Born charges with their ground state (36 atoms, 24 k-points, further k-points of its own for the field's response): 2.3 min on 16 vCPUs (Intel Xeon)."]}}